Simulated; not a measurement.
{"formula": "La2(CN2)3", "space_group": "C2/m", "property": "large polarons", "method": {"name": "r²SCAN, by Fröhlich's model and Feynman's solution of it, from the band masses, the Born charges and the vibrations at Γ", "program": "dft", "known_error": "In our tests on six simple semiconductors and halides, the electrons' coupling lay within 20% of the value that follows from measurements in five (listed by Devreese, arXiv:cond-mat/0004497) and was half of it in CuCl (whose measured phonon we took from memory), and holes, edges of d or f bands and compounds of Pb, Bi or Po weren't tested."}, "notes": ["Masses are in electron masses, at the polar phonons' energy from each band edge, and α is the Fröhlich coupling. The model leaves out short-range forces, which can trap a carrier whatever its α.", "Here k is in the reciprocal vectors of the cell that is given.", "The remaining notes are on the crystal's structure and ground state.", "The gap in r²SCAN is typically 20 to 30% too narrow, by our tests."], "caution": "Some of these results are doubtful; see the notes after them.", "structure": {"cell": {"a": 15.159, "b": 4.085, "c": 5.368, "beta": 96.68}, "sites": [["La", "4i", 0.1352, 0, 0.5746], ["C", "2a", 0, 0, 0], ["C", "4i", 0.328, 0, 0.9052], ["N", "4i", 0.0103, 0, 0.2297], ["N", "4i", 0.3114, 0, 0.6735], ["N", "4i", 0.3415, 0, 0.1324]], "relaxed_in": "r²SCAN", "starting_structure": "a calculated one, made by putting other elements into a structure from the Materials Project or the Crystallography Open Database and relaxing it with the learned potential PET-OMat"}, "values": {"electron_frohlich_coupling": 2.94, "electron_polaron_binding_meV": 153, "electron_polaron_mass_m_e": 1.8, "hole_frohlich_coupling": null, "hole_polaron_binding_meV": null, "hole_polaron_mass_m_e": null, "mean_longitudinal_polar_phonon_meV": 51}, "ground_state": {"method": "r²SCAN", "program": "dft", "energy_above_hull_meV_per_atom": 0, "magnetic_order": "none"}, "notes_on_the_results": {"notes": ["ε∞ is 4.20 and ε₀ is 12.0, and 1/ε∞ − 1/ε₀, as a mean over directions, is 0.160. The longitudinal polar modes that screen most lie between 41 and 87 meV.", "Electrons, at a point near k = (1, 0.33, 0): the conductivity mass is 0.89, and α uses ⟨√m⟩² = 1.1. Summed over the polar modes, α is 2.94, and with a mean phonon of 50 meV the length √(ħ/2mω) is 8.5 Å. The polaron is bound by 153 meV, and its mass is 1.8. With the band's anisotropy, the coupling is taken to add to the polaron's mass as α = 3.32 would in a round band. By direction and band, the masses run from about 0.42 to 2.5 or more, so one mass stands for them only roughly.", "Holes, at the zone-boundary point k = (1, 0, 0): the conductivity mass is 2.3, and α uses ⟨√m⟩² = 4.5. Summed over the polar modes, α is 6.32, and with a mean phonon of 49 meV the length √(ħ/2mω) is 4.2 Å. The polaron is bound by 347 meV, and its mass is 200. With the band's anisotropy, the coupling is taken to add to the polaron's mass as α = 9.54 would in a round band. By direction and band, the masses run from about 0.84 to 26 or more, so one mass stands for them only roughly. The polaron's binding and mass are unsure, since so strongly coupled a carrier may well trap itself and hop, which a large polaron's model doesn't describe. None of these numbers for the holes counts as a value, since in r²SCAN another valley at the zone-boundary point k = (0.5, 0.5, 0), or a flat stretch of the band, lies within 0.05 eV of their edge, and the model leaves that out.", "The remaining notes are on the crystal's structure and ground state.", "Learned potentials relaxed some other structures of this formula and put them higher, and DFT didn't calculate them, so one may still be lower."]}, "run_times": {"this_property": ["r²SCAN DFPT Γ-point phonons, permittivity and Born charges with their ground state (11 atoms, 64 k-points, further k-points of its own for the field's response): 26 s on 16 vCPUs (Intel Xeon).", "r²SCAN single point with band energies (11 atoms, 64 k-points, bands at 197 k-points): 10 s on 16 vCPUs (Intel Xeon).", "r²SCAN single point with band energies, 3 runs (11 atoms, 64 k-points): from 12 s (bands at 22 k-points) to 25 s (bands at 105 k-points) on 4 vCPUs (Intel Xeon), summing to 50 s.", "Together these used 13 vCPU-minutes."]}}